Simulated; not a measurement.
{"formula": "PaNiBN", "space_group": "P4/nmm", "property": "electric field gradients and quadrupole couplings", "method": {"name": "r²SCAN", "program": "our DFT code", "known_error": "In our tests on 74 crystals, none a known magnet or with a U, 83 quadrupole couplings lay typically 10% from the measured ones, but small ones can be far off, and in four salts with nearly degenerate d orbitals Fe's Mössbauer splittings were mostly 1.6 to 3 times too large."}, "notes": ["The gradients are for atoms at rest. Vzz is the tensor's principal value of largest size. A coupling is the size of eQVzz/h, for the isotope's tabulated quadrupole moment Q (Stone, IAEA, INDC(NDS)-0833, 2021).", "Spin–orbit coupling is left out, which can move the gradients at and beside Pa. In our tests it moved some heavy elements' by next to nothing, and Bi's in Bi₂Se₃ by over half.", "The gradient at Ni is less sure than the known error says. In our repeats of gradients over 0.3 × 10²¹ V/m² that passed our other checks, our DFT code's and VASP's sizes differed by over a quarter at 17 of 48 sites of Ni and 12 of 44 of Ir, against 4% of all others.", "The gradients are those of the magnetic state, whose order, uneven filling of the orbitals or slight distortion can give a site a gradient or an asymmetry that the structure's symmetry forbids. Where it makes a site's atoms differ, the largest is given. An NQR line leaves out the hyperfine field of that order, which would split it.", "The remaining notes are on the crystal's structure and ground state.", "Few compounds of Pa have been made, so a missing competing phase is likelier than usual.", "DFT can miss strong correlation in the 5f bands of protactinium, so the real states at the Fermi level may be quite different."], "caution": "Some of these results are doubtful; see the notes after them.", "values": {"sites": {"Pa": {"Vzz_1e21_V_per_m2": null}, "Ni": {"Vzz_1e21_V_per_m2": -3.52, "asymmetry": 0.0, "isotope": "61Ni", "quadrupole_coupling_size_MHz": 13.8, "highest_NQR_line_MHz": 6.89}, "B": {"Vzz_1e21_V_per_m2": -0.27, "asymmetry": 0.0, "Vzz_axis": "along c (towards a neighbouring N)", "isotope": "11B", "quadrupole_coupling_size_MHz": 0.264, "highest_NQR_line_MHz": 0.132}, "N": {"Vzz_1e21_V_per_m2": -0.08, "asymmetry": 0.0, "isotope": "14N", "quadrupole_coupling_size_MHz": 0.04, "highest_NQR_line_MHz": 0.03}}}, "structure": {"origin_choice": 2, "cell": {"a": 3.539, "c": 7.431}, "sites": [["Pa", "2c", 0.25, 0.25, 0.3189], ["Ni", "2a", 0.75, 0.25, 0], ["B", "2c", 0.25, 0.25, 0.8426], ["N", "2c", 0.25, 0.25, 0.6383]], "relaxed_in": "r²SCAN", "starting_structure": "a calculated one from the Open Quantum Materials Database"}, "ground_state": {"method": "r²SCAN", "program": "our DFT code", "energy_above_hull_meV_per_atom": 1, "magnetic_order": "antiferromagnetic"}, "notes_on_the_results": {"notes": ["In 10²¹ V/m², Vzz comes out as −22.7 (asymmetry 0.00) at Pa. That isn't given as a value, since the f shell may be partly filled, and this calculation can't be relied on for which of its orbitals are filled.", "By Löwdin's projections, B's p orbital along the axis of Vzz holds 0.82 electrons, and the two across it 0.89 each on average. These counts move charge from anions to cations, so they compare only between sites with like neighbours, and to about 0.03 electron. In our tests an imbalance of under 0.2 electron followed the gradient poorly.", "At Ni and N, a coarser mesh of k-points may change the gradient by up to a quarter, or by 0.04 × 10²¹ V/m² where it is small.", "The remaining notes are on the crystal's structure and ground state.", "DFT often gives a metal weak moments that the real one lacks, so this one's may not be real."]}, "run_times": {"this_property": ["Our DFT code, r²SCAN single point with electric field gradients, 2 runs (16 atoms, spin-polarised): 24 s (484 k-points) and 46 s (972 k-points) on 16 vCPUs (AMD EPYC).", "Our DFT code, r²SCAN single point (16 atoms, 484 k-points, spin-polarised): 23 s on 16 vCPUs (AMD EPYC).", "Together these used 25 vCPU-minutes."]}}